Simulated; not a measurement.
{"formula": "Ba8SrAu4", "space_group": "C2/m", "property": "plasma frequency and Fermi velocity", "method": {"name": "r²SCAN", "program": "The DFT code and BoltzTraP2 26.3.1", "known_error": "In our tests on 28 metals, its plasma frequencies missed the measured ones by 13% in the median and were mostly too high, most of all in the magnets Fe and FeSn, at 1.7 and 2.6 times the measured."}, "notes": ["BoltzTraP2 interpolated the bands from 1789 irreducible k-points. The sums over the Fermi surface are at 300 K, without spin–orbit coupling. The plasma frequency is Drude's, unscreened. All electrons are taken to have one mean free path λ, which isn't calculated. Correlations that make electrons heavier are left out.", "These are the figures of the magnetic order that is given, and can change much with that order."], "caution": "The crystal's structure or ground state is in some doubt; see the notes after the results.", "structure": {"cell": {"a": 23.032, "b": 4.744, "c": 15.747, "beta": 130.58}, "sites": [["Ba", "4i", 0.0404, 0, 0.7423], ["Ba", "4i", 0.2953, 0, 0.9305], ["Ba", "4i", 0.334, 0, 0.659], ["Ba", "4i", 0.3678, 0, 0.4079], ["Sr", "2a", 0, 0, 0], ["Au", "4i", 0.1458, 0, 0.4636], ["Au", "4i", 0.3334, 0, 0.1706]], "relaxed_in": "r²SCAN", "starting_structure": "a calculated one from the Alexandria database"}, "values": {"plasma_frequency_eV": 1.68, "rms_fermi_velocity_1e5_m_per_s": 2.61, "resistivity_times_mean_free_path_1e-16_ohm_m2": 49.1, "lowest_plasma_frequency_eV": 1.58, "highest_plasma_frequency_eV": 1.86, "resistivity_times_mean_free_path_along_best_axis_1e-16_ohm_m2": 41.8, "resistivity_times_mean_free_path_along_worst_axis_1e-16_ohm_m2": 55.2, "spin_polarisation_of_current_percent": -6}, "ground_state": {"method": "r²SCAN", "program": "dft", "energy_above_hull_meV_per_atom": 20, "magnetic_order": "ferromagnetic", "kind_of_order_is_decided_in_this_method": false}, "notes_on_the_results": {"notes": ["The plasma frequency is 1.86 eV at 17° from c and 1.58 across that direction, with a root mean square of 1.68.", "The resistivity times λ is 41.8 × 10⁻¹⁶ Ω m² at 17° from c, 52.3 along b and 55.2 at 17° from the normal to the bc plane, with a harmonic mean of 49.1.", "The mean plasma frequency is 1.15 eV for the majority spin and 1.22 eV for the minority spin, which add in squares. In these sums the two spins have 0.42 and 0.37 states per eV and atom, with root-mean-square velocities of 2.46 and 2.78 × 10⁵ m/s. With one relaxation time, the current's spin polarisation is 6%, in favour of the minority spin.", "The remaining notes are on the crystal's structure and ground state.", "The magnetic order is undecided, since no order with opposed spins was tried. DFT often gives a metal weak moments that the real one lacks, so this one's may not be real."]}, "run_times": {"this_property": ["r²SCAN single point with band energies, 13 runs (13 atoms, 180 k-points, spin-polarised): from 2.2 min (bands at 36 k-points) to 4.3 min (bands at 320 k-points) on 16 vCPUs, summing to 41 min.", "BoltzTraP2, band interpolation and Boltzmann transport, 5 runs (13 atoms): from 3 s (16 bands, 36 irreducible k-points) to 23 s (18 bands, 1,789 irreducible k-points) on 4 vCPUs (AMD EPYC), summing to 40 s.", "Together these used 11 vCPU-hours."]}}